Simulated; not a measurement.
{"film": "amorphous Al₂SiO₅", "gas": "H₂", "bond": "Al–O", "reaction": "Al–O + H₂ → Al–H + H–O", "method": "Plane-wave PAW DFT in VASP 6.6.1, at Γ, in fixed periodic cells with one molecule and no spin. The learned potential PET-MAD, with D3(BJ), proposed paths from each bond's roomiest sides, chose the bonds that DFT repeats, and chose the optimiser's steps. r²SCAN+rVV10 converged every minimum and saddle on its own forces at 400 eV, and relaxed down both sides of each saddle. Vibrations, and the energies that an outcome or a doubt quotes, are also at those settings. The other energies are single points at those structures, at 600 eV and with harder PAW datasets for most non-metals, in r²SCAN+rVV10, r²SCAN, rev-vdW-DF2 and PBE0-D3(BJ), of which the last three may prefer other structures. The top and the products were also tried as a triplet and with opposed spins, in r²SCAN+rVV10.", "cells": "The film is modelled by 6 periodic cells, with no surface, which were chosen from 8 for a low energy, a wide gap and few dangling bonds. First the learned potential PET-MAD-S 1.6 quenched them from the melt at a median of about 70 K/ps, with springs to keep hot anions from pairing. r²SCAN, in an earlier build of our DFT code, then aged each by keeping whichever of over 100 local disturbances lowered it, and r²SCAN+rVV10 relaxed it to zero stress. This record uses 3 of them, with their atoms relaxed again in VASP.", "atoms_in_a_cell": {"Al": 28, "O": 70, "Si": 14}, "check_against_measurements": "These reactions missed our check against the literature, which is thin, and covers only H₂O and H₂ at Si–O, Ge–O, Si–Si and Si–N. With zero-point energies, r²SCAN+rVV10's lowest energies of reaction were 0.5 to 1.6 eV under four measured enthalpies, in silica, a sodium silicate and amorphous silicon, with one sign right. That mean error of 1.1 eV, or 530% of their size, misses both our first mark of 35% and the looser 0.3 eV that replaced it. Looking afterwards, we found each measured value between our lowest and typical ones, so these quickly made cells' most strained bonds are probably weaker than those that such measurements see. Only two of three measured orders were right, as H₂ came out harder to free from silicon than from its nitride. Two barriers met their mark of 25% on average, which says little: H₂'s release from silicon was 36% too high, and SiO₂'s typical barrier for H₂O matched a value that a model only extrapolates from the growth of cracks.", "known_errors": "In 14 such reactions of small molecules, all four functionals put the top too low against CCSD(T), by 0.16 to 0.23 eV on average (12 to 18%). So their agreement doesn't bound the error, and a rate may be 10³ to 10⁴ times too high at 25 °C, though tunnelling would raise the true one. Their energies of reaction were 0.03 to 0.05 eV off (4 to 8%). At 26 bonds in films, none of them a sulphide or selenide, our second DFT code agreed in r²SCAN+rVV10 to about 0.01 eV (1 to 2%). So did a 2×2×2 mesh, but for In₂O₃ and silicon's Si–Si, where it was 0.05 to 0.08 eV higher (3 to 13%). The search can miss the molecule's lowest pose near a bond, which leaves a barrier too low. The rest is by the learned potential. In a cell twice as wide, tops moved by 0.05 eV on average (3%) and products by 0.08 eV (13%), mostly down. The choice of random bonds leaves a typical value unsure by about 0.2 eV (11% of a top, and 27% of an energy of reaction), and a lowest value depends on these cells' few most strained bonds. The search is less sure in a film with a metal. In three of six such cases, twice the effort found a top or products 0.3 to 0.4 eV lower (about half the lowest values' mean size). It moved medians by up to 0.4 eV (45% of their mean size) for H₂O, and by up to 1.9 eV (160%) for HBr in Al₂O₃, so a large molecule's typical values in a dense film mean little.", "definitions": "The molecule H–Y splits across one of the film's bonds M–X, to give M–Y and X–H. Here M is Al, X is O, and Y is the molecule's other H. At a metal, Y usually ends among several cations, of which M is only one and needn't be the nearest, so a film's different bonds can give much the same products. Energies over the free gas include the strain of making room in a cell of fixed volume, which a surface would spare, and which can outweigh the bonds' own energies in a dense film or for a large molecule. The molecule reacts alone, inside the film. A second molecule, a surface, a charge or a radical can lower the barrier greatly. Other reactions, as where H goes to an atom that isn't bonded to M, weren't searched, and may be easier or end lower. These products too may lie lower once they have moved further apart. The top is the path's highest saddle, and the barrier counts from the lowest minimum found before it, which is usually the intact molecule near the bond or bound to M. Its way through the film to that minimum isn't included, and may be the slower step. The potential also proposed other forms of the molecule and of the products near the path's two ends, and the ways between those and the path weren't followed. The energy of reaction is that of the products' lowest form found. Where the film relaxed lower once the gas was taken away, energies count from that. Rates are for one bond, by harmonic transition-state theory, with no tunnelling or back reaction. Only the molecule, M, X and X's own H vibrate, none more softly than 60 cm⁻¹. A prefactor goes with the barrier as given, and so holds the zero-point term. The rate at 1 bar is the rate once there times the chance that a molecule is there, in equilibrium with an ideal gas, and free energies have each gas at 1 bar. The film needn't last at these temperatures.", "search": "The cells have 378 such bonds. The potential searched 24 at random, and 24 more whose tops or products were their cell's lowest in a quicker look at the rest. At the random ones it found a saddle at 14, products that didn't last at 8, no path at 1 and the molecule splitting at another bond first at 1. Those counts aren't DFT's.", "summary_eV": {"the lowest top over the free gas": {"r²SCAN+rVV10": 0.65, "r²SCAN": 0.74, "rev-vdW-DF2": 0.79, "PBE0-D3(BJ)": 0.58}, "the barrier at the bond with the lowest top": {"r²SCAN+rVV10": 0.84, "r²SCAN": 0.83, "rev-vdW-DF2": 0.96, "PBE0-D3(BJ)": 0.8}, "the lowest energy of reaction": {"r²SCAN+rVV10": 0.26, "r²SCAN": 0.37, "rev-vdW-DF2": 0.34, "PBE0-D3(BJ)": 0.16, "note": "M and X stay bonded."}, "a typical top over the free gas": {"r²SCAN+rVV10": 2.62, "r²SCAN": 2.74, "rev-vdW-DF2": 2.62, "PBE0-D3(BJ)": 2.51, "note": "It's over 3 bonds. The potential found a path of this reaction's own at only 14 of 24 random bonds. M and X stay bonded at 2 of them. A doubt at one of them: The path's own end is only 0.13 eV under its top, so the way on to the products' lowest form may pass higher. A doubt at one of them: The path's own end is only 0.04 eV under its top, so the way on to the products' lowest form may pass higher."}, "a typical barrier": {"note": "None is given at a metal, where it would mostly measure dragging a bound molecule from another cation to a crowded bond."}, "a typical energy of reaction": {"r²SCAN+rVV10": 2.17, "r²SCAN": 2.29, "rev-vdW-DF2": 2.16, "PBE0-D3(BJ)": 2.05, "note": "It's over 3 bonds. The potential found a path of this reaction's own at only 14 of 24 random bonds. M and X stay bonded at 2 of them."}}, "methods_agree_on": {"the sign of the lowest energy of reaction": true, "the sign of a typical energy of reaction": true, "the order of the bonds' tops": true, "the order of their energies of reaction": true}, "bonds": [{"cell": 2, "atoms_M_and_X": [13, 43], "chosen_for": "being typical", "outcome": "The path has one saddle. The products' lowest form is 0.19 eV under the path's own end. M and X stay bonded in the products.", "over_the_free_gas_and_the_bare_film_eV": {"before the top": {"r²SCAN+rVV10": 1.09, "r²SCAN": 1.19, "rev-vdW-DF2": 1.19, "PBE0-D3(BJ)": 1.0}, "top": {"r²SCAN+rVV10": 2.55, "r²SCAN": 2.66, "rev-vdW-DF2": 2.54, "PBE0-D3(BJ)": 2.45}, "products": {"r²SCAN+rVV10": 2.22, "r²SCAN": 2.35, "rev-vdW-DF2": 2.2, "PBE0-D3(BJ)": 2.08}}, "barrier_eV": {"r²SCAN+rVV10": 1.46, "r²SCAN": 1.47, "rev-vdW-DF2": 1.35, "PBE0-D3(BJ)": 1.44}, "r²SCAN+rVV10": {"zero-point_energies_to_add_eV": {"before the top": 0.21, "top": 0.18, "products": 0.26}, "top's_imaginary_wavenumber_with_the_rest_of_the_film_held_per_cm": 181, "bare_film": {"M's_neighbours_Å": "O 1.74, O 1.74, O 1.78, O 1.88", "X's_neighbours_Å": "Al 1.74, Al 1.80, Al 1.84", "angles_at_X_from_M_degrees": [100, 129], "distances_Å": {"M–X": 1.74}, "Bader_charges": {"M": 2.49, "X": -1.66}, "gap_at_Γ_eV": {"r²SCAN+rVV10": 4.51, "PBE0-D3(BJ)": 6.47}}, "before the top": {"distances_Å": {"M–X": 1.77, "M–Y": 2.19, "Y–H": 0.74, "X–H": 2.07}, "Bader_charges": {"M": 2.5, "X": -1.65, "Y": 0.07, "H": -0.12}, "Y's_neighbours_Å": "H 0.74", "gap_at_Γ_eV": {"r²SCAN+rVV10": 4.58, "PBE0-D3(BJ)": 6.54}}, "top": {"distances_Å": {"M–X": 1.92, "M–Y": 1.73, "Y–H": 1.26, "X–H": 1.07}, "Bader_charges": {"M": 2.49, "X": -1.56, "Y": -0.69, "H": 0.57}, "other_bonds_changed": {"made": {"Al–H(Y)": 1}}, "gap_at_Γ_eV": {"r²SCAN+rVV10": 4.42, "PBE0-D3(BJ)": 6.19}}, "products": {"distances_Å": {"M–X": 1.98, "M–Y": 1.61, "Y–H": 3.15, "X–H": 0.98}, "Bader_charges": {"M": 2.46, "X": -1.53, "Y": -0.74, "H": 0.64}, "Y's_neighbours_Å": "Al 1.61, Al 2.01", "other_bonds_changed": {"parted": {"Al–O": 1}}, "gap_at_Γ_eV": {"r²SCAN+rVV10": 4.26, "PBE0-D3(BJ)": 6.03}}, "atoms_about_M_at_the_top_Å": "Al(M) 0.00 0.00 0.00; H(Y) -0.68 0.49 1.51; O 0.44 -1.49 0.79; O 0.25 -0.22 -1.81; H(H) 0.12 1.43 1.26; O(X) 0.64 1.77 0.39; O -1.87 0.02 -0.49; O 2.58 0.20 0.07; Al -1.48 -0.59 -2.15; Si -2.93 1.24 0.00; Al 2.50 1.70 0.98; O -2.06 2.35 0.72; Al -0.64 3.17 0.15; Al 0.12 -1.93 2.63; O 0.26 -0.27 3.39; O -0.74 3.00 -1.59; Al -1.06 0.94 3.25; O -0.40 2.53 2.82; O 2.16 1.91 2.65; O -2.55 0.09 3.00; Si 1.09 2.89 3.29; O 2.99 3.39 0.48; O 0.32 4.54 0.64", "rates": {"25 °C": {"log10_prefactor_per_s": 13.2, "log10_rate_once_there_per_s": -11.4, "log10_rate_at_1_bar_per_s": -38.6, "its_range_over_the_methods": [-40.6, -36.9], "free_energy_of_reaction_eV": 2.79}, "400 °C": {"log10_prefactor_per_s": 12.9, "log10_rate_once_there_per_s": 2.0, "log10_rate_at_1_bar_per_s": -13.6, "its_range_over_the_methods": [-14.5, -12.9], "free_energy_of_reaction_eV": 3.29}, "900 °C": {"log10_prefactor_per_s": 12.7, "log10_rate_once_there_per_s": 6.4, "log10_rate_at_1_bar_per_s": -5.2, "its_range_over_the_methods": [-5.7, -4.8], "free_energy_of_reaction_eV": 3.97}}}, "doubts": ["Some of these results are doubtful; see the notes after them."], "notes_on_the_results": {"doubts": ["The path's own end is only 0.13 eV under its top, so the way on to the products' lowest form may pass higher."]}}, {"cell": 2, "atoms_M_and_X": [17, 77], "chosen_for": "being typical", "outcome": "The path has one saddle. The products' lowest form is 0.12 eV under the path's own end.", "over_the_free_gas_and_the_bare_film_eV": {"before the top": {"r²SCAN+rVV10": 0.23, "r²SCAN": 0.35, "rev-vdW-DF2": 0.31, "PBE0-D3(BJ)": 0.2}, "top": {"r²SCAN+rVV10": 2.78, "r²SCAN": 2.91, "rev-vdW-DF2": 2.81, "PBE0-D3(BJ)": 2.66}, "products": {"r²SCAN+rVV10": 2.21, "r²SCAN": 2.34, "rev-vdW-DF2": 2.23, "PBE0-D3(BJ)": 2.12}}, "barrier_eV": {"r²SCAN+rVV10": 2.55, "r²SCAN": 2.56, "rev-vdW-DF2": 2.5, "PBE0-D3(BJ)": 2.46}, "r²SCAN+rVV10": {"zero-point_energies_to_add_eV": {"before the top": 0.17, "top": 0.23, "products": 0.29}, "top's_imaginary_wavenumber_with_the_rest_of_the_film_held_per_cm": 625, "bare_film": {"M's_neighbours_Å": "O 1.82, O 1.84, O 1.84, O 1.86, O 1.87", "X's_neighbours_Å": "Al 1.86, Al 1.87, Al 1.99, Al 2.21", "angles_at_X_from_M_degrees": [84, 123, 138], "distances_Å": {"M–X": 1.87}, "Bader_charges": {"M": 2.51, "X": -1.68}, "gap_at_Γ_eV": {"r²SCAN+rVV10": 4.51, "PBE0-D3(BJ)": 6.47}}, "before the top": {"distances_Å": {"M–X": 1.88, "M–Y": 3.18, "Y–H": 0.75, "X–H": 2.63}, "Bader_charges": {"M": 2.51, "X": -1.68, "Y": 0.01, "H": -0.04}, "Y's_neighbours_Å": "H 0.75", "gap_at_Γ_eV": {"r²SCAN+rVV10": 4.61, "PBE0-D3(BJ)": 6.56}}, "top": {"distances_Å": {"M–X": 2.92, "M–Y": 1.64, "Y–H": 1.64, "X–H": 0.98}, "Bader_charges": {"M": 2.46, "X": -1.54, "Y": -0.72, "H": 0.6}, "gap_at_Γ_eV": {"r²SCAN+rVV10": 3.98, "PBE0-D3(BJ)": 5.69}}, "products": {"distances_Å": {"M–X": 3.02, "M–Y": 1.72, "Y–H": 3.18, "X–H": 0.98}, "Bader_charges": {"M": 2.48, "X": -1.49, "Y": -0.78, "H": 0.62}, "Y's_neighbours_Å": "Al 1.72, Al 1.73", "other_bonds_changed": {"made": {"Al–H(Y)": 1}, "parted": {"Al–O": 1}}, "gap_at_Γ_eV": {"r²SCAN+rVV10": 4.66, "PBE0-D3(BJ)": 6.62}}, "atoms_about_M_at_the_top_Å": "Al(M) 0.00 0.00 0.00; H(Y) 1.03 -1.20 0.43; O 1.05 1.21 0.82; O -1.29 -0.40 1.21; O -1.12 -0.85 -1.21; O 0.85 0.76 -1.56; H(H) 1.35 -1.03 -1.18; Al 2.20 1.30 -0.57; Al -2.38 -1.16 0.02; O(X) 1.49 -1.87 -1.68; Al -0.39 -1.88 -2.45; O 3.33 0.03 -0.78; O 0.28 -1.85 2.97; O 0.32 -0.76 -3.61; O 0.02 -3.73 0.56; Al 1.18 -3.58 -0.83; Al 3.36 -1.66 -1.16; O 0.08 -3.69 -2.26; O 2.96 -3.33 -0.53; O 4.08 -2.31 -2.73", "rates": {"25 °C": {"log10_prefactor_per_s": 11.6, "log10_rate_once_there_per_s": -31.5, "log10_rate_at_1_bar_per_s": -43.3, "its_range_over_the_methods": [-45.4, -41.2], "free_energy_of_reaction_eV": 2.81}, "400 °C": {"log10_prefactor_per_s": 12.0, "log10_rate_once_there_per_s": -7.1, "log10_rate_at_1_bar_per_s": -15.6, "its_range_over_the_methods": [-16.6, -14.7], "free_energy_of_reaction_eV": 3.32}, "900 °C": {"log10_prefactor_per_s": 12.0, "log10_rate_once_there_per_s": 1.1, "log10_rate_at_1_bar_per_s": -6.3, "its_range_over_the_methods": [-6.8, -5.8], "free_energy_of_reaction_eV": 4.02}}}}, {"cell": 2, "atoms_M_and_X": [26, 95], "chosen_for": "a low top and low products", "outcome": "The path has one saddle. M and X stay bonded in the products.", "over_the_free_gas_and_the_bare_film_eV": {"before the top": {"r²SCAN+rVV10": -0.04, "r²SCAN": 0.07, "rev-vdW-DF2": 0.03, "PBE0-D3(BJ)": -0.06}, "top": {"r²SCAN+rVV10": 0.74, "r²SCAN": 0.87, "rev-vdW-DF2": 0.78, "PBE0-D3(BJ)": 0.7}, "products": {"r²SCAN+rVV10": 0.26, "r²SCAN": 0.37, "rev-vdW-DF2": 0.34, "PBE0-D3(BJ)": 0.16}}, "barrier_eV": {"r²SCAN+rVV10": 0.79, "r²SCAN": 0.8, "rev-vdW-DF2": 0.75, "PBE0-D3(BJ)": 0.76}, "r²SCAN+rVV10": {"zero-point_energies_to_add_eV": {"before the top": 0.13, "top": 0.06, "products": 0.22}, "top's_imaginary_wavenumber_with_the_rest_of_the_film_held_per_cm": 905, "bare_film": {"M's_neighbours_Å": "O 1.70, O 1.73, O 1.75, O 1.80", "X's_neighbours_Å": "Al 1.70, Al 1.72", "angles_at_X_from_M_degrees": [126], "distances_Å": {"M–X": 1.7}, "Bader_charges": {"M": 2.48, "X": -1.62}, "gap_at_Γ_eV": {"r²SCAN+rVV10": 4.51, "PBE0-D3(BJ)": 6.47}}, "before the top": {"distances_Å": {"M–X": 1.7, "M–Y": 3.48, "Y–H": 0.75, "X–H": 2.17}, "Bader_charges": {"M": 2.48, "X": -1.61, "Y": -0.01, "H": 0.0}, "Y's_neighbours_Å": "H 0.75", "gap_at_Γ_eV": {"r²SCAN+rVV10": 4.62, "PBE0-D3(BJ)": 6.58}}, "top": {"distances_Å": {"M–X": 1.77, "M–Y": 2.5, "Y–H": 1.1, "X–H": 1.19}, "Bader_charges": {"M": 2.49, "X": -1.52, "Y": -0.56, "H": 0.46}, "other_bonds_changed": {"parted": {"Al–O": 1}}, "gap_at_Γ_eV": {"r²SCAN+rVV10": 4.36, "PBE0-D3(BJ)": 6.04}}, "products": {"distances_Å": {"M–X": 1.87, "M–Y": 1.8, "Y–H": 2.15, "X–H": 0.98}, "Bader_charges": {"M": 2.48, "X": -1.52, "Y": -0.76, "H": 0.67}, "Y's_neighbours_Å": "Al 1.80, Al 2.02", "gap_at_Γ_eV": {"r²SCAN+rVV10": 4.75, "PBE0-D3(BJ)": 6.51}}, "atoms_about_M_at_the_top_Å": "Al(M) 0.00 0.00 0.00; O -0.08 1.71 0.03; O -1.32 -0.53 -0.99; O(X) 1.25 -1.20 -0.36; O -0.92 -0.59 1.40; H(H) 2.01 -0.31 -0.56; H(Y) 2.30 0.75 -0.60; Al -1.98 -1.63 0.35; O 1.14 0.87 2.55; O -0.84 -3.01 -0.06; Al 1.02 -3.00 -0.41; Al 2.54 1.80 1.87; O 2.02 3.03 0.67; Al 2.48 2.72 -1.07; O 1.87 2.44 -2.67; O 3.03 -3.02 -0.06; O 4.02 0.99 1.56; O 4.20 2.61 -0.87", "rates": {"25 °C": {"log10_prefactor_per_s": 13.6, "log10_rate_once_there_per_s": 0.3, "log10_rate_at_1_bar_per_s": -6.0, "its_range_over_the_methods": [-8.1, -5.3], "free_energy_of_reaction_eV": 0.78}, "400 °C": {"log10_prefactor_per_s": 12.9, "log10_rate_once_there_per_s": 7.0, "log10_rate_at_1_bar_per_s": 1.0, "its_range_over_the_methods": [0.1, 1.3], "free_energy_of_reaction_eV": 1.26}, "900 °C": {"log10_prefactor_per_s": 12.5, "log10_rate_once_there_per_s": 9.2, "log10_rate_at_1_bar_per_s": 3.5, "its_range_over_the_methods": [2.9, 3.6], "free_energy_of_reaction_eV": 1.91}}}}, {"cell": 3, "atoms_M_and_X": [4, 50], "chosen_for": "a low top", "outcome": "The path has one saddle.", "over_the_free_gas_and_the_bare_film_eV": {"before the top": {"r²SCAN+rVV10": -0.19, "r²SCAN": -0.09, "rev-vdW-DF2": -0.17, "PBE0-D3(BJ)": -0.22}, "top": {"r²SCAN+rVV10": 0.65, "r²SCAN": 0.74, "rev-vdW-DF2": 0.79, "PBE0-D3(BJ)": 0.58}, "products": {"r²SCAN+rVV10": 0.53, "r²SCAN": 0.62, "rev-vdW-DF2": 0.68, "PBE0-D3(BJ)": 0.38}}, "barrier_eV": {"r²SCAN+rVV10": 0.84, "r²SCAN": 0.83, "rev-vdW-DF2": 0.96, "PBE0-D3(BJ)": 0.8}, "r²SCAN+rVV10": {"zero-point_energies_to_add_eV": {"before the top": 0.11, "top": 0.14, "products": 0.23}, "top's_imaginary_wavenumber_with_the_rest_of_the_film_held_per_cm": 442, "bare_film": {"M's_neighbours_Å": "O 1.77, O 1.80, O 1.84, O 1.92, O 2.09", "X's_neighbours_Å": "Al 1.86, Al 1.87, Al 1.92", "angles_at_X_from_M_degrees": [124, 127], "distances_Å": {"M–X": 1.92}, "Bader_charges": {"M": 2.51, "X": -1.66}, "gap_at_Γ_eV": {"r²SCAN+rVV10": 4.63, "PBE0-D3(BJ)": 6.62}}, "before the top": {"distances_Å": {"M–X": 1.93, "M–Y": 2.39, "Y–H": 0.76, "X–H": 2.51}, "Bader_charges": {"M": 2.52, "X": -1.66, "Y": 0.05, "H": -0.06}, "Y's_neighbours_Å": "H 0.76", "gap_at_Γ_eV": {"r²SCAN+rVV10": 4.77, "PBE0-D3(BJ)": 6.75}}, "top": {"distances_Å": {"M–X": 2.68, "M–Y": 1.73, "Y–H": 0.98, "X–H": 1.26}, "Bader_charges": {"M": 2.48, "X": -1.53, "Y": -0.51, "H": 0.4}, "gap_at_Γ_eV": {"r²SCAN+rVV10": 4.84, "PBE0-D3(BJ)": 6.78}}, "products": {"distances_Å": {"M–X": 2.86, "M–Y": 1.63, "Y–H": 1.35, "X–H": 1.02}, "Bader_charges": {"M": 2.46, "X": -1.52, "Y": -0.68, "H": 0.59}, "Y's_neighbours_Å": "Al 1.63", "gap_at_Γ_eV": {"r²SCAN+rVV10": 4.82, "PBE0-D3(BJ)": 6.71}}, "atoms_about_M_at_the_top_Å": "Al(M) 0.00 0.00 0.00; H(Y) -0.38 1.60 0.53; O 0.64 -0.52 1.57; O -0.63 -1.68 -0.11; O 1.41 0.33 -1.15; O -0.98 0.49 -1.57; H(H) -1.27 1.29 0.78; Si 0.44 0.75 -2.44; Al -0.59 -1.90 1.73; O(X) -2.30 0.68 1.20; O -2.29 -2.16 2.01; Al -3.85 0.37 0.35; Al -2.30 1.15 2.96; O -0.93 0.53 3.86; O -4.34 -1.35 0.67; O -4.33 2.21 -0.12; O -3.52 -0.28 3.36; O -2.62 2.83 2.99; O -5.19 0.87 1.49", "rates": {"25 °C": {"log10_prefactor_per_s": 11.6, "log10_rate_once_there_per_s": -2.7, "log10_rate_at_1_bar_per_s": -5.9, "its_range_over_the_methods": [-8.2, -4.7], "free_energy_of_reaction_eV": 1.07}, "400 °C": {"log10_prefactor_per_s": 11.5, "log10_rate_once_there_per_s": 5.2, "log10_rate_at_1_bar_per_s": 0.9, "its_range_over_the_methods": [-0.1, 1.4], "free_energy_of_reaction_eV": 1.58}, "900 °C": {"log10_prefactor_per_s": 11.4, "log10_rate_once_there_per_s": 7.8, "log10_rate_at_1_bar_per_s": 3.2, "its_range_over_the_methods": [2.6, 3.5], "free_energy_of_reaction_eV": 2.27}}}}, {"cell": 3, "atoms_M_and_X": [22, 62], "chosen_for": "being typical", "outcome": "The path has one saddle. With the rest of the film held, the reacting atoms have no unstable vibration at the top, so their softest stands in for it, and any rate is rougher. The products' lowest form is 0.44 eV under the path's own end. M and X stay bonded in the products.", "over_the_free_gas_and_the_bare_film_eV": {"before the top": {"r²SCAN+rVV10": -0.02, "r²SCAN": 0.09, "rev-vdW-DF2": 0.05, "PBE0-D3(BJ)": -0.05}, "top": {"r²SCAN+rVV10": 2.53, "r²SCAN": 2.65, "rev-vdW-DF2": 2.5, "PBE0-D3(BJ)": 2.43}, "products": {"r²SCAN+rVV10": 2.06, "r²SCAN": 2.19, "rev-vdW-DF2": 2.04, "PBE0-D3(BJ)": 1.95}}, "barrier_eV": {"r²SCAN+rVV10": 2.55, "r²SCAN": 2.56, "rev-vdW-DF2": 2.46, "PBE0-D3(BJ)": 2.48}, "r²SCAN+rVV10": {"zero-point_energies_to_add_eV": {"before the top": 0.11, "top": 0.17, "products": 0.25}, "bare_film": {"M's_neighbours_Å": "O 1.70, O 1.76, O 1.79, O 1.80", "X's_neighbours_Å": "Al 1.76, Al 1.80, Al 1.81", "angles_at_X_from_M_degrees": [114, 128], "distances_Å": {"M–X": 1.76}, "Bader_charges": {"M": 2.49, "X": -1.66}, "gap_at_Γ_eV": {"r²SCAN+rVV10": 4.63, "PBE0-D3(BJ)": 6.62}}, "before the top": {"distances_Å": {"M–X": 1.76, "M–Y": 3.11, "Y–H": 0.75, "X–H": 2.79}, "Bader_charges": {"M": 2.49, "X": -1.66, "Y": -0.03, "H": 0.02}, "Y's_neighbours_Å": "H 0.75", "gap_at_Γ_eV": {"r²SCAN+rVV10": 4.7, "PBE0-D3(BJ)": 6.67}}, "top": {"distances_Å": {"M–X": 1.99, "M–Y": 1.72, "Y–H": 1.5, "X–H": 1.04}, "Bader_charges": {"M": 2.48, "X": -1.55, "Y": -0.68, "H": 0.61}, "gap_at_Γ_eV": {"r²SCAN+rVV10": 4.41, "PBE0-D3(BJ)": 6.13}}, "products": {"distances_Å": {"M–X": 2.02, "M–Y": 1.67, "Y–H": 3.49, "X–H": 0.99}, "Bader_charges": {"M": 2.47, "X": -1.54, "Y": -0.74, "H": 0.67}, "Y's_neighbours_Å": "Al 1.67, Al 2.00", "gap_at_Γ_eV": {"r²SCAN+rVV10": 4.5, "PBE0-D3(BJ)": 6.27}}, "atoms_about_M_at_the_top_Å": "Al(M) 0.00 0.00 0.00; O -1.26 -1.11 0.22; H(Y) 1.12 -1.23 0.45; O 0.94 1.09 1.05; O -0.99 1.50 -0.55; H(H) 0.84 -1.48 -1.00; O(X) 0.55 -0.81 -1.73; Al 2.52 0.40 1.31; Si -2.02 2.12 0.55; O 2.99 -0.08 -0.43; Al 2.36 -0.34 -2.13; O 2.06 1.50 -2.42; Al -0.31 -1.87 -3.03; O 2.78 -0.81 2.55; O 2.61 -2.16 -2.45; O 1.59 -3.31 2.20; O -0.26 -3.56 -2.52; Al 3.09 -2.50 1.95; O 0.76 -1.59 -4.41", "rates": {"25 °C": {"log10_prefactor_per_s": 11.3, "log10_rate_once_there_per_s": -31.7, "log10_rate_at_1_bar_per_s": -38.1, "its_range_over_the_methods": [-40.1, -36.4], "free_energy_of_reaction_eV": 2.61}, "400 °C": {"log10_prefactor_per_s": 11.5, "log10_rate_once_there_per_s": -7.5, "log10_rate_at_1_bar_per_s": -13.3, "its_range_over_the_methods": [-14.2, -12.6], "free_energy_of_reaction_eV": 3.11}, "900 °C": {"log10_prefactor_per_s": 11.5, "log10_rate_once_there_per_s": 0.5, "log10_rate_at_1_bar_per_s": -5.0, "its_range_over_the_methods": [-5.5, -4.5], "free_energy_of_reaction_eV": 3.78}}}, "doubts": ["Some of these results are doubtful; see the notes after them."], "notes_on_the_results": {"doubts": ["The path's own end is only 0.04 eV under its top, so the way on to the products' lowest form may pass higher."]}}], "run_times": ["r²SCAN+rVV10 relaxation of the film alone, in VASP, 3 runs (112 atoms): 148 to 223 s each on 16 vCPUs (AMD EPYC).", "a search for the reaction's paths with the learned potential PET-MAD and D3(BJ), 3 runs (114 atoms): 8,094 to 10,956 s each on 8 vCPUs (AMD EPYC).", "r²SCAN+rVV10 search for the saddle and its two sides, in VASP, with the learned potential PET-MAD choosing the steps, 5 runs (114 atoms): 1,165 to 1,748 s each on 16 vCPUs (AMD EPYC, Intel Xeon).", "r²SCAN+rVV10 relaxation of the products, in VASP, with the learned potential PET-MAD choosing the steps, 5 runs (114 atoms): 163 to 349 s each on 16 vCPUs (AMD EPYC).", "single points in r²SCAN+rVV10, then rev-vdW-DF2, then r²SCAN, then PBE0-D3(BJ), in VASP, 18 runs (2 to 114 atoms): 162 to 1,802 s each on 16 vCPUs (AMD EPYC, Intel Xeon).", "r²SCAN+rVV10 vibrations of the reacting atoms, by finite differences, in VASP, 20 runs (112 to 114 atoms): 550 to 1,891 s each on 16 vCPUs (AMD EPYC, Intel Xeon).", "r²SCAN+rVV10 single points with no spin, opposed spins and as a triplet, in VASP, 10 runs (114 atoms): 476 to 3,258 s each on 16 vCPUs (AMD EPYC, Intel Xeon).", "r²SCAN+rVV10 relaxation of the film once the gas is taken out, in VASP, with the learned potential PET-MAD choosing the steps, 5 runs (112 atoms): 192 to 339 s each on 16 vCPUs (AMD EPYC, Intel Xeon).", "r²SCAN+rVV10 relaxation and vibrations of the free gas, in VASP (2 atoms): 198 s on 16 vCPUs (AMD EPYC)."]}